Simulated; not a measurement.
{"formula": "CeIr2", "space_group": "Fd-3m", "property": "relaxed structure and ground state", "method": {"name": "revPBE", "program": "dft", "in_general": "The crystal is relaxed with density functional theory in a plane-wave PAW code, using revPBE, a GGA functional, with spin. DFT starts from a learned potential's guess (PET-MAD or PET-OMat) where that lies near the starting structure, and from the starting structure too where the guess goes far. A few collinear magnetic orders are tried wherever a moment survives, and the relaxation keeps the starting symmetry unless such an order lowers it. All this is at 0 K, for perfectly ordered crystals, without zero-point energy, spin–orbit coupling, a Hubbard U or long-range dispersion forces."}, "notes": ["Ce's 4f electrons are in the valence. Functionals often place such levels poorly, and we haven't tested revPBE on them."], "values": {"volume_Å3_per_atom": 18.68, "density_g_per_cm3": 15.55, "formation_energy_eV_per_atom": -0.775, "band_gap_eV": 0.0, "magnetic_order": "none"}, "structure": {"origin_choice": 2, "cell": {"a": 7.653}, "sites": [["Ce", "8a", 0.125, 0.125, 0.125], ["Ir", "16d", 0.5, 0.5, 0.5]], "relaxed_in": "revPBE", "starting_structure": "a calculated one from the Materials Project", "before_relaxation": {"space_group": "Fd-3m", "origin_choice": 2, "cell": {"a": 7.595}, "sites": [["Ce", "8a", 0.125, 0.125, 0.125], ["Ir", "16d", 0.5, 0.5, 0.5]]}}, "notes_on_the_results": {"notes": ["Relaxed CeIr₂: space group Fd-3m, 6 atoms in the primitive cell, 18.68 Å³ per atom, 15.55 g/cm³", "Neighbours: Ce has 12 Ir at 3.17 Å and 4 Ce at 3.31 Å. Ir has 6 Ir at 2.71 Å and 6 Ce at 3.17 Å [icosahedron].", "Formation energy: −0.775 eV per atom, from fcc Ce (space group Fm-3m) and fcc Ir (space group Fm-3m).", "Magnetism: no moments. No lower state came from starting with parallel or opposed spins.", "Band gap (revPBE): none, so it is a metal. The density of states at the Fermi level, averaged over about 0.1 eV, is 1.86 per eV per atom."]}, "run_times": {"this_calculation": ["revPBE single point, 16 runs: from 2 s (6 atoms, 7×7×7 k-mesh, light settings) to 8.8 min (12 atoms, 256 k-points, spin-polarised, light settings) on 4 vCPUs, summing to 32 min.", "revPBE relaxation (6 atoms, 7×7×7 k-mesh, 5 steps): 6 s on 4 vCPUs (AMD EPYC).", "revPBE single point with band energies (6 atoms, 432 k-points, bands at 72 k-points): 26 s on 4 vCPUs (Intel Xeon).", "Together these used 2.1 vCPU-hours."]}}